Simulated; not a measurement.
{"step": "Ti(N(CH3)2)3Cp(NH)* → Ti(N(CH3)2)3(Cp)* + NH*", "abbreviations": {"Cp": "cyclopentadienyl, C5H5"}, "face": "TiN(100)", "about": "Part of a network of reactions for the thermal atomic layer deposition of TiN on itself. The slab was cut from the crystal at rev-vdW-DF2's lattice (a = 4.230 Å), and is 6.4 Å thick, with its lowest 50% of atoms held and N and Ti outermost. In rev-vdW-DF2 it had the lowest surface energy of 6 endings with the film's own formula, of 6 low-index faces that aren't polar, each in its smallest cell. In rev-vdW-DF2's tests of this slab with Cl, CO and an adatom, a finer k-mesh than the energies' moved an energy of adsorption by up to 0.03 eV (1.4%), a wider cell (where the site was the same) by 0.010 eV (0.5%), and more held layers by 0.12 eV (6.2%), where the percentages are of those energies' mean size. Its low work function can bring the program's warning of density in the vacuum, but 7.5 Å more vacuum moved the energies of NH₃, NH₂ and Br by under 0.001 eV (0.1% of their binding). Vibrations are taken on a rigid slab, so by the reduced mass the stretch of a bond to one of its N, other than H's, can be a quarter or more too low.", "method": "Plane-wave PAW DFT in our DFT code. rev-vdW-DF2 made the structures and vibrations, from starts that learned potentials proposed, and r²SCAN+rVV10, optB88-vdW and RPBE are single points on those structures. optB88-vdW is close kin to rev-vdW-DF2, so their agreement shows little, and RPBE has no dispersion, so it binds large fragments too weakly. A star marks what is adsorbed. Each fragment is alone in its cell on a clean face, where a film that grows is crowded and rough. Energies are electronic, with no zero-point energy unless they say so. The slab is Ti60N60, with its lowest 60 atoms held, in a cell of 1.34 nm² by 27.5 Å, with a dipole correction. Its k-mesh is 2×2 shifted for structures and 2×2 shifted for energies, which are extrapolated from a Gaussian smearing of 0.2 eV. Each energy had a search for lower electronic states. rev-vdW-DF2's also tested for a magnet, and the other methods have spin only where it found one. Wavenumbers are with the slab held still, so by the reduced mass the stretch of a bond to one of its atoms is too low, by up to about half where that atom is much the lighter. Reactants and products are each at their lowest found, and apart, from runs that aren't among those timed here. For a metal complex that any cycle doses, a whole silane, H2, O2, O3 and N2O, that is only among the forms in which it lands from the gas. Atoms count as bonded within 1.22 times the sum of their covalent radii plus 0.1 Å, and hollows of different stacking aren't told apart.", "search": "The learned potential PET-MAD began 18 scans and 40 guesses with the bonds half made, and refined the lowest, which it also tried at 24 other places. Another learned potential climbed from 32 copies of the lowest tops. DFT tried 3 of the lowest paths, and a lower one may exist. Moves between sites and conformers are taken to be faster than the step. One calculator jumped between all these structures, which is the likely cause of any warning on its trajectory's energy.", "known_errors": ["Against 15 barriers of small molecules on Ru, Rh, Ir and NiAl, derived from measurements (three are those of functionals that match molecular beams, one of them RPBE), the mean absolute error was 0.41 eV (46% of the mean size) in rev-vdW-DF2, 0.50 (55%) in r²SCAN+rVV10, 0.35 (39%) in optB88-vdW and 0.16 (18%) in RPBE. On average rev-vdW-DF2 put the 7 from the gas 0.56 eV (77%) too low, the 5 splittings on the surface 0.29 eV (31%) too low and the 3 recombinations 0.28 eV (22%) too high. In rev-vdW-DF2, 29 differences between them of over 0.2 eV (0.87 on average) were 58% off, and 86% had the right sign. So rev-vdW-DF2 missed our pass mark (0.2 eV and 25%, with differences under 50% off and 85% right in sign). RPBE met it. Trends between faces are barely tested. No measured case had a halogen, a precursor or a large ligand, or was on Mo or a silicide.", "In all 26 whole reactions that were checked against tabulated enthalpies (of metal halides, carbonyls and RuO₄), all four methods put the way from the gaseous precursor to the film too far uphill, by a mean 1.6 to 1.9 eV a molecule (47% to 57% of the mean size). Their spread doesn't show this error, and how it's shared among the steps is unknown.", "A random 162 steps were searched again on PET-MAD alone, about three times as hard and from another seed. In rev-vdW-DF2 its top was over 0.1 eV lower (about 14% of a typical barrier) in 24, and that much higher in 11. Only 10 of the lower ones were converged saddles that lead to the products, and those were at most 0.5 eV lower.", "As a test of the program alone, VASP made r²SCAN+rVV10 single points on the same structures for 1099 steps of smaller fragments without spin. Its barriers differed from our DFT code's by a mean 0.004 eV (0.6% of their mean size), and by at most 0.03."], "outcome": "The top is a saddle that was converged on DFT's forces, with a negative curvature along its mode. DFT relaxations from its two sides gave the structures before and after it. Those could stop at 0.05 eV/Å, so either may be a shelf and no true minimum.", "top_above_the_reactants_eV": {"rev-vdW-DF2": 1.96, "r²SCAN+rVV10": 2.19, "optB88-vdW": 1.91, "RPBE": 1.01, "range": "1.18 eV, 67% of their mean size (0.28 eV without RPBE)"}, "reaction_energy_eV": {"rev-vdW-DF2": 0.81, "r²SCAN+rVV10": 0.63, "optB88-vdW": 0.71, "RPBE": 0.71, "range": "0.18 eV, 25% of their mean size (0.18 eV without RPBE)", "signs": "agree"}, "rates": {"about": "By transition-state theory, at kT/h over the highest in free energy of the top and the two sides, with no tunnelling, diffusion or count of equivalent paths. Where two fragments meet, a constant is per site, and is to be multiplied by both coverages. The adsorbate's atoms vibrate harmonically on a rigid slab, with imaginary modes and those under 50 cm⁻¹ raised to that, which understates the entropy of what is loosely bound.", "°C": [200, 300, 400], "forward": {"rev-vdW-DF2_zero_point_change_to_the_top_eV": -0.14, "rev-vdW-DF2_prefactor_over_the_top_at_300_°C_per_s": "3.4e+15", "log10_rate_constant_per_s": {"rev-vdW-DF2": [-4.0, -0.5, 2.1], "r²SCAN+rVV10": [-6.5, -2.5, 0.3], "optB88-vdW": [-3.5, 0.0, 2.4], "RPBE": [6.1, 7.9, 8.9], "range": [12.6, 10.4, 8.6], "range_without_RPBE": [3.0, 2.5, 2.1]}}, "backward": {"rev-vdW-DF2_zero_point_change_to_the_top_eV": -0.11, "rev-vdW-DF2_prefactor_over_the_top_at_300_°C_per_s": "4.6e+14", "log10_rate_constant_per_s": {"rev-vdW-DF2": [3.5, 5.5, 7.0], "r²SCAN+rVV10": [-0.9, 2.0, 3.9], "optB88-vdW": [3.0, 5.1, 6.6], "RPBE": [12.6, 13.0, 13.1], "range": [13.5, 11.0, 9.2], "range_without_RPBE": [4.4, 3.5, 3.1]}}}, "in_rev-vdW-DF2": {"apart": {"Ti(N(CH3)2)3Cp(NH)*": "N to 1 Ti (×3); C to 1 Ti; H to 1 Ti", "Ti(N(CH3)2)3(Cp)*": "Ti to 1 Ti; N to 1 Ti (×3)", "NH*": "N to 1 Ti"}, "along_the_path": {"before": {"eV_against_the_top_on_the_structures_mesh": -0.38, "parting_Ti1–N39_Å": 2.1, "bonded": "N to 1 Ti (×2)"}, "top": {"eV_against_the_top_on_the_structures_mesh": 0.0, "parting_Ti1–N39_Å": 3.15, "bonded": "N to 1 Ti (×2)"}, "after": {"eV_against_the_top_on_the_structures_mesh": -0.95, "parting_Ti1–N39_Å": 5.02, "bonded": "N to 1 Ti (×2)"}}, "at_the_top": {"bonds_to_the_slab_Å": {"N6–Ti(s)": [2.49], "N39–Ti(s)": [1.76]}, "own_bonds_Å": {"Ti1–N6": 2.13, "C2–N6": 1.47, "N6–C7": 1.48, "Ti1–N15": 1.89, "C11–N15": 1.45, "N15–C16": 1.45, "Ti1–N24": 1.92, "C20–N24": 1.46, "N24–C25": 1.45, "Ti1–C29": 2.39, "C29–C31": 1.44, "C31–C33": 1.4, "C33–C35": 1.42, "Ti1–C37": 2.43, "C29–C37": 1.44, "C35–C37": 1.41}, "bader_charge_e": -1.09, "bader_charges_e": {"Ti1": 1.9, "C2": 0.32, "N6": -1.13, "C7": 0.21, "C11": 0.31, "N15": -1.08, "C16": 0.35, "C20": 0.33, "N24": -1.09, "C25": 0.35, "C29": -0.29, "C31": -0.06, "C33": -0.05, "C35": -0.06, "C37": -0.19, "N39": -1.24}, "work_function_eV": {"clean": 3.18, "with_it": 3.06}, "d_band_centre_of_the_bonded_atoms_when_clean_eV": 0.79, "largest_move_of_a_slab_atom_Å": 0.6, "wavenumbers_cm-1": "44i 45 48 57 70 80 87 91 102 119 125 129 145 151 164 170 178 185 195 203 214 226 238 240 255 275 282 304 309 321 338 350 359 371 402 412 433 477 553 569 584 593 700 706 731 741 797 823 838 867 873 938 948 963 1009 1011 1033 1037 1041 1042 1044 1047 1055 1083 1092 1099 1102 1121 1121 1139 1187 1217 1225 1237 1327 1349 1351 1375 1380 1385 1399 1404 1405 1408 1415 1426 1429 1433 1434 1437 1441 1444 1448 1452 1457 1467 2793 2819 2848 2857 2865 2868 2883 2888 2893 2894 2901 2915 2929 2946 3022 3028 3038 3039 3055 3084 3100 3117 3153 3437", "structure_Å": "Ti1 0.00 0.00 3.62; C2 -2.95 -0.39 2.89; H3 -3.17 0.68 2.77; H4 -3.13 -0.68 3.94; H5 -3.71 -0.96 2.30; N6 -1.60 -0.73 2.42; C7 -1.44 -2.19 2.54; H8 -0.43 -2.50 2.22; H9 -1.55 -2.55 3.58; H10 -2.24 -2.72 1.97; C11 -1.36 2.53 3.37; H12 -1.25 2.17 2.33; H13 -0.79 3.47 3.47; H14 -2.43 2.76 3.55; N15 -0.89 1.53 4.31; C16 -0.96 1.99 5.67; H17 -2.01 2.23 5.96; H18 -0.36 2.92 5.79; H19 -0.56 1.24 6.36; C20 -1.28 -1.28 5.91; H21 -1.68 -2.32 5.85; H22 -1.11 -1.07 6.98; H23 -2.05 -0.59 5.55; N24 -0.04 -1.14 5.16; C25 0.99 -1.96 5.78; H26 1.19 -1.62 6.82; H27 0.67 -3.02 5.83; H28 1.93 -1.92 5.23; C29 1.98 1.07 2.79; H30 2.26 0.63 1.84; C31 1.88 2.47 3.11; H32 1.61 3.27 2.42; C33 2.14 2.64 4.47; H34 2.09 3.57 5.02; C35 2.43 1.36 5.03; H36 2.66 1.16 6.07; C37 2.36 0.40 4.00; H38 2.74 -0.62 4.03; N39 1.76 -2.20 2.21; H40 1.88 -2.63 3.13; Ti(s) -1.71 -0.13 0.00; Ti(s) 1.88 -2.26 0.45"}}, "notes": ["Ti(N(CH3)2)3(Cp)* is taken as it lands from the gas, with no full bond from its Ti to the slab. A form with one may be much lower, and may be the one in which it lands on another face.", "Whatever has over nine atoms other than H is in a wider cell than the rest. Each energy is taken against its own cell's clean slab."], "run_times": ["a search for a fragment's poses with the learned potential PET-MAD (160 atoms): 2,345 s on 16 vCPUs (Intel Xeon).", "a search for a step's saddles with the learned potential PET-MAD (160 atoms): 4,820 s on 16 vCPUs (AMD EPYC).", "rev-vdW-DF2 search for a saddle and its ends in our DFT code, with the learned potential PET-MAD choosing the steps, 2 runs (160 atoms): 1,580 to 17,954 s each on 16 vCPUs (AMD EPYC).", "rev-vdW-DF2 relaxation of a slab in our DFT code (120 atoms): 53 s on 16 vCPUs (AMD EPYC).", "rev-vdW-DF2 single point on a slab in our DFT code, with a search for lower electronic states, 3 runs (120 to 160 atoms): 42 to 1,244 s each on 16 vCPUs (AMD EPYC, Intel Xeon).", "r²SCAN+rVV10 single point on a slab in our DFT code, with a search for lower electronic states, 2 runs (120 to 160 atoms): 328 to 413 s each on 16 vCPUs (AMD EPYC, Intel Xeon).", "optB88-vdW single point on a slab in our DFT code, with a search for lower electronic states, 2 runs (120 to 160 atoms): 58 to 82 s each on 16 vCPUs (AMD EPYC).", "RPBE single point on a slab in our DFT code, with a search for lower electronic states, 2 runs (120 to 160 atoms): 42 to 81 s each on 16 vCPUs (AMD EPYC, Intel Xeon).", "searches for saddles and their ends with a learned potential, and not DFT (160 atoms): 37 s on one shared H100.", "rev-vdW-DF2 force constants of an adsorbate by finite differences in our DFT code, 7 runs (160 atoms): 1,034 to 3,110 s each on 16 vCPUs (AMD EPYC, Intel Xeon)."]}